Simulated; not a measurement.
{"formula": "CaYAuTe2Se", "space_group": "Cmcm", "property": "electric field gradients and quadrupole couplings", "method": {"name": "r²SCAN+rVV10", "program": "dft", "known_error": "These runs use's own PAW data, which differ from the ground state's."}, "notes": ["The gradients are for atoms at rest. Vzz is the tensor's principal value of largest size. A coupling is the size of eQVzz/h, for the isotope's tabulated quadrupole moment Q (Stone, IAEA, INDC(NDS)-0833, 2021).", "Spin–orbit coupling is left out, which can move the gradients at and beside Au and Te. In our tests it moved some heavy elements' by next to nothing, and Bi's in Bi₂Se₃ by over half.", "The remaining notes are on the crystal's structure and ground state.", "Without spin–orbit coupling, a narrow gap in r²SCAN+rVV10 of a compound of Sb, Te, Hg or Tl can be too wide as well as too narrow.", "With spin–orbit coupling a gap in r²SCAN+rVV10 is usually too narrow, so it needn't be nearer the real one than the gap without."], "caution": "Some of these results are doubtful; see the notes after them.", "values": {"sites": {"Ca": {"Vzz_1e21_V_per_m2": -1.01, "asymmetry": 0.06, "isotope": "43Ca", "quadrupole_coupling_size_MHz": 0.995, "highest_NQR_line_MHz": 0.213}, "Y": {"Vzz_1e21_V_per_m2": -2.04, "asymmetry": 0.57}, "Au": {"Vzz_1e21_V_per_m2": -6.36, "asymmetry": 0.88, "Vzz_axis": "along c", "isotope": "197Au", "quadrupole_coupling_size_MHz": 84.2, "highest_NQR_line_MHz": 47.2}, "Te": {"Vzz_1e21_V_per_m2": 26.7, "asymmetry": 0.01}, "Se": {"Vzz_1e21_V_per_m2": -13.9, "asymmetry": 0.53}}}, "structure": {"cell": {"a": 4.235, "b": 14.284, "c": 10.658}, "sites": [["Ca", "4c", 0, 0.2595, 0.25], ["Y", "4a", 0, 0, 0], ["Au", "4c", 0, 0.5234, 0.25], ["Te", "8f", 0, 0.3486, 0.5598], ["Se", "4c", 0, 0.9098, 0.25]], "relaxed_in": "r²SCAN+rVV10", "starting_structure": "a calculated one from the Open Quantum Materials Database"}, "ground_state": {"method": "r²SCAN+rVV10", "program": "dft", "energy_above_hull_meV_per_atom": 104, "magnetic_order": "none"}, "notes_on_the_results": {"notes": ["By Löwdin's projections in the DFT code, Au's d orbitals hold 9.75 electrons, and dxy + dx²−y² − (dxz + dyz)/2 − dz² is +0.02, with z along the axis of Vzz. These counts move charge from anions to cations, so they compare only between sites with like neighbours, and to about 0.03 electron. A positive imbalance makes Vzz more positive, but uneven p orbitals, which aren't counted, often outweigh it.", "The gradient at Au is less sure than the known error says. Those of linear gold(I) were 11 to 38% too small, and those of square-planar gold(III) up to 1.9 mm/s off, most of all where the measured one is near zero.", "Where the asymmetry is near 1, Vzz's sign and axis say little."]}, "run_times": {"this_property": ["r²SCAN+rVV10 single point with electric field gradients (12 atoms, 144 k-points): 70 s on 4 vCPUs (Intel Xeon).", "r²SCAN+rVV10 single point (12 atoms, 144 k-points): 42 s on 4 vCPUs (AMD EPYC).", "Together these used 7.5 vCPU-minutes."]}}